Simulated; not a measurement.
{"formula": "Y3CuSiS7", "space_group": "P6_3", "property": "point defect", "of": {"defect": "Si on Cu's site"}, "method": {"name": "r²SCAN supercell at one k-point, searched from several starting structures in PBEsol, corrected for its size, and set against HSE06's band edges", "program": "VASP 6.6.1, with our DFT code for the band edges and the permittivity, and pydefect 0.10.1 for the correction"}, "notes": ["Charges from +3 to −1 were calculated, in a supercell of 48 atoms whose images lie 9.9 Å apart. There, at one mean-value k-point, away from Γ, VASP relaxed 19 defect structures with PBEsol, and then, with r²SCAN, the best at each charge that the defect held. A relaxation stops, often at its first step in the second functional, once it is predicted to gain under 4 meV more in the first or 8 meV in the second, and that gain is counted. One that runs out of steps may have up to 50 meV left. The size correction (after Kumagai and Oba) uses a static permittivity of 14.5 to 17.0 by axis.", "The remaining notes are on the crystal's structure and ground state.", "r²SCAN puts Cu's and Ag's filled d levels too high, so such a compound's gap is typically 0.6 to 1.1 eV too narrow, and can close."], "caution": "Some of these results are doubtful; see the notes after them.", "values": {"host_band_gap_eV": 2.75, "stable_charges": [3, 2, 1, -1], "further_charges_may_be_stable": true, "transition_levels": [{"charges": "+3/+2", "above_valence_band_eV": 0.94, "below_conduction_band_eV": 1.81}, {"charges": "+2/+1", "above_valence_band_eV": 1.6, "below_conduction_band_eV": 1.15}, {"charges": "+1/-1", "above_valence_band_eV": 2.58, "below_conduction_band_eV": 0.17}], "formation_energy_with_fermi_level_at_valence_band_top_eV": {"+3": -2.43, "+2": -1.49, "+1": 0.11, "-1": 5.27}, "formation_energy_with_fermi_level_in_mid_gap_eV": 1.26, "growth_for_these_energies": {"favours_the_defect": "most", "chemical_potentials_from_elements_at_0_K_eV": {"Si": 0.0, "Cu": -0.3}, "in_equilibrium_with": ["elemental Si", "solid Y₂S₃ (structure by analogy)", "solid Y₄Si₃S₁₂ (structure by analogy)"]}, "opposite_growth": {"chemical_potentials_from_elements_at_0_K_eV": {"Si": -2.62, "Cu": -0.57}, "in_equilibrium_with": ["elemental S", "solid Y₂S₃ (structure by analogy)", "solid CuS from the Materials Project"], "adds_to_formation_energy_eV": 2.35}, "unpaired_electrons": {"+3": 0, "+2": 1, "+1": 0, "-1": 0}, "capture_of_a_carrier": {"charge_before": 1, "captures": "hole", "zero_phonon_line_eV": 1.6, "relaxation_energy_eV": 0.39, "mean_phonon_energy_meV": 38, "huang_rhys_factor": 10.2, "classical_barrier_to_nonradiative_capture_eV": 0.92, "emission_peak_if_radiative_eV": 1.2, "emission_width_at_300_K_eV": 0.36}}, "structure": {"cell": {"a": 9.887, "c": 5.704}, "sites": [["Y", "6c", 0.1291, 0.3574, 0], ["Cu", "2a", 0, 0, 0.4558], ["Si", "2b", "1/3", "2/3", 0.5892], ["S", "2b", "1/3", "2/3", 0.2209], ["S", "6c", 0.0941, 0.2565, 0.4713], ["S", "6c", 0.1072, 0.5835, 0.7375]], "relaxed_in": "r²SCAN", "starting_structure": "a calculated one from the Materials Project"}, "ground_state": {"method": "r²SCAN", "program": "our DFT code", "energy_above_hull_meV_per_atom": 0, "magnetic_order": "none"}, "notes_on_the_results": {"notes": ["Aligned by the mean electrostatic potential, HSE06's valence-band top lies 0.52 eV below r²SCAN's, and its conduction-band bottom 0.15 eV above r²SCAN's, whose gap is 2.08 eV with the supercell's settings. Unless it is said below, a deep level stays put while those edges move, so its depth changes by that edge's shift.", "The level (+1/−1) is where those two charges cross, but the charge 0 may be stable between them, since its electron might trap itself in so polar a crystal, and no distortion that would trap it was calculated. The charge of −1 may not be stable at all, since the state at a charge of 0 may lie lower.", "At a charge of +3, it has 3 S at 2.13 Å and 1 Cu at 2.30 Å, where Cu had 3 S at 2.22 Å, and lies 0.8 Å off the site. At a charge of +2, with one unpaired electron and 56% of the atoms' spin on one Cu and one Si, it has 3 S at 2.17 Å and 1 Cu at 2.29 Å, where Cu had 3 S at 2.22 Å, and lies 0.7 Å off the site. At a charge of +1, it has 3 S at 2.24 Å and 1 Cu at 2.25 Å, where Cu had 3 S at 2.22 Å, and lies 0.7 Å off the site. At a charge of −1, it has 2 S at 2.23 to 2.32 Å and 2 Cu at 2.36 Å, where Cu had 3 S at 2.22 Å (of which 1 S is now 2.82 Å away).", "At a charge of +1 the defect can capture a hole from the valence-band top, which frees 1.60 eV. The atoms then move, by 1.6 amu^½ Å in mass-weighted distance, and give 0.39 eV to phonons, so the emission peaks at 1.20 eV. Of that relaxation, 0.16 eV is the correction for the cell's size, mostly for the ions' polarisation beyond it. The motion and its forces are only those within the cell. By the forces that set off that motion, the phonons' mean energy is 38 meV, and so the Huang–Rhys factor is 10. That makes the band 0.29 eV wide at half its height in the cold, and 0.36 eV at 300 K. The two states' parabolas cross 0.92 eV up, which is the classical barrier to capture without light. Any error in HSE06's gap passes into these energies. Stiff modes rule the phonons' mean energy, so the Huang–Rhys factor is a lower bound. In our tests in GaN, this method's emission peaks were 0.15 to 0.9 eV too low.", "These further numbers aren't settled. By r²SCAN's own states, at +3, +2, +1, 0 and −1, (+1/0) lies 0.08 eV inside the conduction band. A carrier in a wide orbital is counted from its band edge there, and moves with it from r²SCAN to HSE06. The energy of so spread an electron depends on the cell. At its one k-point, the perfect crystal's lowest empty level lies 0.30 eV above the conduction-band bottom.", "With the Fermi level less than 0.81 eV above the valence-band top its energy is below zero, so it would form until it had pushed the Fermi level back.", "Only the nearest neighbours are listed, so longer bonds may be left out. HSE06 often makes so wide a gap too narrow, by a few tenths of an eV or, in the widest, by over 2 eV, so levels may lie further from one edge or both than is given, and one just inside the true gap may be missed. The edges' error also passes into the formation energies of charged states, and of those with a shallow or localised carrier."], "on_the_method": {"known_error": "This sort of defect wasn't checked systematically, but donors' levels deeper than 0.1 eV were 0.4 eV from measured ones on average, and anion vacancies' 0.6 eV; formation energies were 0.5 eV off for Schottky and Frenkel pairs, nearly all in halides, and a like calculation of neutral oxygen vacancies was 0.8 eV off."}}, "run_times": {"this_property": ["Our DFT code, r²SCAN single point (24 atoms, 36 k-points): 24 s on 4 vCPUs (Intel Xeon).", "Our DFT code, HSE06 single point with band energies (24 atoms, 36 k-points, bands at 2 k-points): 3.7 min on 16 vCPUs (Intel Xeon).", "Our DFT code, r²SCAN single point with band energies (24 atoms, 45 k-points, bands at 4 k-points): 35 s on 4 vCPUs (Intel Xeon).", "Our DFT code, r²SCAN DFPT Γ-point phonons, permittivity and Born charges with their ground state (24 atoms, 45 k-points, further k-points of its own for the field's response): 1.9 min on 16 vCPUs (AMD EPYC).", "pydefect, finite-size charge corrections, 22 runs: 2 to 4 s each on 4 vCPUs (AMD EPYC), summing to 73 s.", "Its runs, timed or not, include those on the perfect crystal, and any on an element, but not those behind its hull of competing phases."]}}